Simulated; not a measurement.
{"formula": "Sr3Fe2O5", "space_group": "Cmmm", "property": "electric field gradients and quadrupole couplings", "method": {"name": "r²SCAN+U (U = 2.5 eV on Fe)", "program": "dft", "known_error": "In our tests on 74 crystals, none a known magnet or with a U, 83 quadrupole couplings lay typically 10% from the measured ones, but small ones can be far off, and in four salts with nearly degenerate d orbitals Fe's Mössbauer splittings were mostly 1.6 to 3 times too large."}, "notes": ["The gradients are for atoms at rest. Vzz is the tensor's principal value of largest size. A coupling is the size of eQVzz/h, for the isotope's tabulated quadrupole moment Q (Stone, IAEA, INDC(NDS)-0833, 2021). A site's number counts its element's sites in the structure's order.", "The gradients are those of the magnetic state, whose order, uneven filling of the orbitals or slight distortion can give a site a gradient or an asymmetry that the structure's symmetry forbids. Where it makes a site's atoms differ, the largest is given. An NQR line leaves out the hyperfine field of that order, which would split it.", "The remaining notes are on the crystal's structure and ground state.", "A real form can lie above another if it is made at high pressure or temperature. DFT can also misrank two forms, as r²SCAN puts rutile above anatase, and hcp Co above bcc.", "In our tests on oxides, the gap in r²SCAN with a U missed measured ones by 0.5 eV on average, and was about as often too wide as too narrow.", "r²SCAN+U can choose the wrong magnetic order, or give one to a crystal that really has none."], "caution": "Some of these results are doubtful; see the notes after them.", "values": {"sites": {"Sr1": {"Vzz_1e21_V_per_m2": -2.64, "asymmetry": 0.04, "isotope": "87Sr", "quadrupole_coupling_size_MHz": 19.5, "highest_NQR_line_MHz": 3.24}, "Sr2": {"Vzz_1e21_V_per_m2": 7.08, "asymmetry": 0.21, "isotope": "87Sr", "quadrupole_coupling_size_MHz": 52.2, "highest_NQR_line_MHz": 8.67}, "Fe": {"Vzz_1e21_V_per_m2": 3.66, "asymmetry": 0.69}, "O1": {"Vzz_1e21_V_per_m2": 5.08, "asymmetry": 0.97, "Vzz_axis": "along b (towards a neighbouring Fe)", "isotope": "17O", "quadrupole_coupling_size_MHz": 3.14, "highest_NQR_line_MHz": 0.836}, "O2": {"Vzz_1e21_V_per_m2": -4.98, "asymmetry": 0.94, "Vzz_axis": "along b", "isotope": "17O", "quadrupole_coupling_size_MHz": 3.08, "highest_NQR_line_MHz": 0.824}, "O3": {"Vzz_1e21_V_per_m2": -3.55, "asymmetry": 0.76, "Vzz_axis": "along a", "isotope": "17O", "quadrupole_coupling_size_MHz": 2.2, "highest_NQR_line_MHz": 0.604}}}, "structure": {"cell": {"a": 4.047, "b": 20.872, "c": 3.361}, "sites": [["Sr", "2a", 0, 0, 0], ["Sr", "4i", 0, 0.1878, 0], ["Fe", "4j", 0, 0.4035, 0.5], ["O", "2c", 0.5, 0, 0.5], ["O", "4j", 0, 0.0958, 0.5], ["O", "4j", 0, 0.3083, 0.5]], "relaxed_in": "r²SCAN+U (U = 2.5 eV on Fe)", "starting_structure": "a calculated one from the Materials Project"}, "ground_state": {"method": "r²SCAN+U", "program": "dft", "energy_above_hull_meV_per_atom": 88, "magnetic_order": "antiferromagnetic"}, "notes_on_the_results": {"notes": ["By Löwdin's projections, O1's p orbital along the axis of Vzz holds 1.65 electrons, and the two across it 1.73 each on average; O2's p orbital along the axis of Vzz holds 1.75 electrons, and the two across it 1.67 each on average; O3's p orbital along the axis of Vzz holds 1.72 electrons, and the two across it 1.67 each on average. These counts move charge from anions to cations, so they compare only between sites with like neighbours, and to about 0.03 electron. In our tests an imbalance of under 0.2 electron followed the gradient poorly.", "Where the asymmetry is near 1, Vzz's sign and axis say little.", "The remaining notes are on the crystal's structure and ground state.", "Another structure of this formula, one from the Materials Project in space group Immm, lies 73 meV per atom below the crystal.", "The lowest calculated mixture of competing phases rests on the fitted energy of Fe, with which that metal's compounds are usually off by 0.1 eV for each of its atoms, and seldom by over 0.3. Alloys and other metal-rich compounds of Fe are left out in r²SCAN+U, and one of them might lower the mixture.", "The electrons with a U may settle in several states, and this is the lowest that a search found in this cell."]}, "run_times": {"this_property": ["r²SCAN+U single point with electric field gradients (20 atoms, 147 k-points, spin-polarised): 13 s on 16 vCPUs (AMD EPYC).", "r²SCAN+U single point (20 atoms, 147 k-points, spin-polarised): 20 s on 16 vCPUs (AMD EPYC).", "Together these used 8.8 vCPU-minutes."]}}